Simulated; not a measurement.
{"formula": "Hf3N4", "space_group": "Fd-3m", "property": "lattice thermal conductivity", "of": {"temperature_K": 300}, "method": {"name": "the phonons' Boltzmann equation with three-phonon, four-phonon and isotope scattering, and wave-like tunnelling between branches, on forces from r²SCAN", "program": "The DFT code, phono3py 4.13 and FourPhonon 1.3, with our own scripts for the force constants", "known_error": "In our test of r²SCAN near 300 K on 44 crystals that are bonded in three dimensions, it lay typically 13% above single crystals' measured values and 50% above polycrystals', and one in ten was off by a factor of 2."}, "notes": ["The conductivity is a mean over directions, for the perfect lattice as it is at 0 K, whether or not that survives to this temperature.", "The force constants were fitted to the forces in 44 randomly displaced supercells, with Born charges found by perturbation theory with r²SCAN.", "The strongest bonds set the cubic forces' share, which says little of a loosely held atom.", "The carriers' medians are weighted by the heat that each mode carries, and that of the free path needn't be the product of the other two. These medians follow whichever modes still carry the heat, so more scattering can raise them.", "Branches are counted from the lowest at each wavevector.", "The phonons' mesh has 729 wavevectors, and a listed mode's share of the heat is that of all its equivalent wavevectors together. The modes nearest Γ also stand for the longer waves that the mesh misses, so their shares, and those of the lowest frequencies, depend on the mesh.", "Tunnelling between branches is in the conductivity, and is left out of the shares of the heat and of the medians.", "An element's sites are numbered in the order in which the structure lists them.", "Wavevectors q are in the reciprocal axes of the conventional cell.", "The values leave out spin–orbit coupling.", "The remaining notes are on the crystal's structure and ground state.", "The gap in r²SCAN is typically 20 to 30% too narrow, by our tests."], "caution": "The crystal's structure or ground state is in some doubt; see the notes after the results.", "values": {"conductivity_W_per_m_K": 12, "isotopically_pure_conductivity_W_per_m_K": 12, "conductivity_in_100_nm_grains_W_per_m_K": 6.4, "frequency_below_which_heat_is_carried_in_100_nm_grains_cm-1": {"50%": 90, "90%": 262}, "percent_of_heat_by_the_lowest_three_branches_in_100_nm_grains": 45, "lattice_thermal_diffusivity_mm2_per_s": 5.1, "isochoric_heat_capacity_MJ_per_m3_K": 2.39, "heat_carriers": {"median_free_path_nm": 81, "median_speed_km_per_s": 3.0, "median_lifetime_ps": 26, "percent_of_heat_capacity_that_carries_half_the_heat": 0.69}, "frequency_below_which_heat_is_carried_cm-1": {"50%": 54, "90%": 166}, "percent_of_heat_by_frequency_cm-1": {"0 to 50": 48, "50 to 100": 25, "100 to 150": 14, "150 to 200": 5, "200 to 250": 2, "250 to 300": 1, "over 300": 5}, "percent_of_heat_by_branch": {"1": 20, "2": 23, "3": 23, "4": 2, "5": 1, "6": 14, "7 to 42": 17}, "modes_that_carry_the_most_heat": [{"branch": 3, "at": "q = (1/9, 1/9, 1/9)", "equivalent_wavevectors": 8, "frequency_cm-1": 43, "speed_km_per_s": 6.0, "lifetime_ps": 83, "percent_of_heat": 11.2}, {"branch": 3, "at": "q = (2/9, 0, 0)", "equivalent_wavevectors": 6, "frequency_cm-1": 46, "speed_km_per_s": 5.5, "lifetime_ps": 73, "percent_of_heat": 6.0}, {"branch": 1, "at": "q = (1/9, 1/9, 1/9)", "equivalent_wavevectors": 8, "frequency_cm-1": 21, "speed_km_per_s": 2.8, "lifetime_ps": 160, "percent_of_heat": 4.8}, {"branch": 2, "at": "q = (1/9, 1/9, 1/9)", "equivalent_wavevectors": 8, "frequency_cm-1": 21, "speed_km_per_s": 2.8, "lifetime_ps": 160, "percent_of_heat": 4.8}, {"branch": 1, "at": "q = (1/3, 1/9, 1/9)", "equivalent_wavevectors": 24, "frequency_cm-1": 41, "speed_km_per_s": 3.0, "lifetime_ps": 52, "percent_of_heat": 3.7}, {"branch": 2, "at": "q = (2/9, 2/9, 0)", "equivalent_wavevectors": 12, "frequency_cm-1": 39, "speed_km_per_s": 3.2, "lifetime_ps": 76, "percent_of_heat": 3.5}, {"branch": 2, "at": "q = (2/9, 0, 0)", "equivalent_wavevectors": 6, "frequency_cm-1": 27, "speed_km_per_s": 3.2, "lifetime_ps": 120, "percent_of_heat": 3.2}, {"branch": 1, "at": "q = (2/9, 0, 0)", "equivalent_wavevectors": 6, "frequency_cm-1": 27, "speed_km_per_s": 3.2, "lifetime_ps": 120, "percent_of_heat": 3.2}], "heat_capacity_weighted_anharmonic_linewidth_percent_of_frequency": 1.8, "cubic_forces_at_classical_thermal_displacements_percent_of_harmonic": 13, "four_phonon_percent_of_heat_carrying_phonons_scattering": 6, "tunnelling_percent_of_conductivity": 4}, "structure": {"origin_choice": 2, "cell": {"a": 9.042}, "sites": [["Hf", "8a", 0.125, 0.125, 0.125], ["Hf", "16d", 0.5, 0.5, 0.5], ["N", "32e", 0.2577, 0.2577, 0.2577]], "relaxed_in": "r²SCAN", "starting_structure": "a calculated one from the Alexandria database"}, "ground_state": {"method": "r²SCAN", "program": "dft", "energy_above_hull_meV_per_atom": 17, "magnetic_order": "none"}, "notes_on_the_results": {"notes": ["The conductivity would be 6% higher without four-phonon scattering, and unchanged in the relaxation-time approximation.", "Our own correction for the longest sound waves, which phono3py's mesh samples poorly, gives 15% of the conductivity.", "The grains' walls are taken to scatter every phonon. The conductivity in grains includes 0.51 W/(m K) of tunnelling, which was calculated again with the walls' scattering added to the modes' widths.", "Tunnelling isn't calculated again for the mean values without four-phonon scattering and with one isotope of each element, but is held at 0.55 W/(m K).", "By the fitted force constants, the lowest optical mode at Γ is 66 cm⁻¹, with 99% of its kinetic energy on Hf (99% on Hf2); and the lowest mode of the waves that double the cell, at L, is 63 cm⁻¹, moving the atoms mostly across the wavevector, with 99% of its kinetic energy on Hf (99% on Hf2). A mode can be low because its atoms are heavy, so these shares needn't show which atom is held most loosely.", "A separate calculation of its harmonic spectrum, by frozen waves, found no imaginary mode at its own wavevectors.", "The remaining notes are on the crystal's structure and ground state.", "The crystal lies 17 meV per atom above another structure of this formula, one from OQMD in space group C2/m."]}, "run_times": {"this_property": ["Drawing of randomly displaced supercells: 1 s on 4 vCPUs (Intel Xeon).", "r²SCAN single point, 40 runs: from 15 s (56 atoms, 12 k-points) to 42 s (70 atoms, 12 k-points) on 16 vCPUs, summing to 17 min.", "r²SCAN single point, 8 runs (42 atoms, 12 k-points): 37 to 44 s each on 4 vCPUs (AMD EPYC), summing to 5.4 min.", "r²SCAN DFPT permittivity and Born charges with their ground state (14 atoms, 5×5×5 k-mesh, further k-points of its own for the field's response): 18 s on 16 vCPUs (AMD EPYC).", "phono3py and FourPhonon, phonon Boltzmann transport with three-phonon scattering and randomly sampled four-phonon processes, after a fit of force constants to given forces (14 atoms, 729 three-phonon q-points): 1.8 min on 16 vCPUs (AMD EPYC).", "Together these used 5.5 vCPU-hours."]}}